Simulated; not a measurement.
{"formula": "AgBiSe2", "space_group": "R-3m", "property": "electric field gradients and quadrupole couplings", "method": {"name": "r²SCAN", "program": "dft", "known_error": "In our tests on 74 crystals, 83 quadrupole couplings of various elements lay typically 10% from the measured ones, and within 25% four times in five, though small ones can be far off."}, "notes": ["The gradients are for atoms at rest. Vzz is the tensor's principal value of largest size. A coupling is the size of eQVzz/h, for the isotope's tabulated quadrupole moment Q (Stone, IAEA, INDC(NDS)-0833, 2021, and for Bi arXiv:2503.19488). The gradients are calculated with harder PAW data than usual, which can change the gradients at elements other than Bi by about a tenth.", "Spin–orbit coupling is left out, which can move the gradients at and beside Bi. In our tests it moved some heavy elements' by next to nothing, and Bi's in Bi₂Se₃ by over half.", "The remaining notes are on the crystal's structure and ground state.", "A measured crystal that otherwise matches it is reported with a distortion to a lower symmetry, which the calculated one lacks.", "r²SCAN puts Cu's and Ag's filled d levels too high, so such a compound's gap is typically 0.6 to 1.1 eV too narrow, and can close.", "With spin–orbit coupling a gap in r²SCAN is usually too narrow, so it needn't be nearer the real one than the gap without."], "caution": "The crystal's structure or ground state is in some doubt; see the notes after the results.", "structure": {"cell": {"a": 4.171, "c": 19.801}, "sites": [["Ag", "3a", 0, 0, 0], ["Bi", "3b", 0, 0, 0.5], ["Se", "6c", 0, 0, 0.2538]], "relaxed_in": "r²SCAN", "starting_structure": "a measured one from the Crystallography Open Database"}, "values": {"sites": {"Ag": {"Vzz_1e21_V_per_m2": 0.73, "asymmetry": 0.0}, "Bi": {"Vzz_1e21_V_per_m2": 0.98, "asymmetry": 0.0, "Vzz_axis": "along c", "isotope": "209Bi", "quadrupole_coupling_size_MHz": 9.98, "highest_NQR_line_MHz": 1.66}, "Se": {"Vzz_1e21_V_per_m2": 0.25, "asymmetry": 0.0}}}, "ground_state": {"method": "r²SCAN", "program": "dft", "energy_above_hull_meV_per_atom": 0, "magnetic_order": "none"}, "notes_on_the_results": {"notes": ["By Löwdin's projections, Bi's p orbital along the axis of Vzz holds 0.77 electrons, and the two across it 0.78 each on average. These counts move charge from anions to cations, so they compare only between sites with like neighbours, and to about 0.03 electron. In our tests an imbalance of under 0.2 electron followed the gradient poorly.", "The remaining notes are on the crystal's structure and ground state.", "The crystal's relaxation began in space group P-3m1 with 12 atoms in the primitive cell, and ended within 0.03 Å of the higher symmetry of space group R-3m.", "Learned potentials relaxed some other structures of this formula and put them higher, and DFT didn't calculate them, so one may still be lower."]}, "run_times": {"this_property": ["r²SCAN single point with electric field gradients (4 atoms, 392 k-points, 800 eV cutoff): 9 s on 4 vCPUs (AMD EPYC).", "r²SCAN single point (4 atoms, 392 k-points): 6 s on 4 vCPUs (AMD EPYC).", "Together these used 60 vCPU-seconds."]}}